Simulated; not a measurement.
{"defect": "a vacancy of O", "place": "2.7 Å into the amorphous SiO₂ from interface 2, amorphous ZrO₂ over amorphous SiO₂", "stack": "amorphous ZrO₂ on amorphous SiO₂", "series": ["the O vacancy in a stack of amorphous ZrO₂ on amorphous SiO₂, by its depth at interface 2, amorphous ZrO₂ over amorphous SiO₂"], "model": "The clean cell has 225 atoms and is 11.0 × 11.0 Å in the plane. It repeats 12 Å of amorphous ZrO₂ and 12 Å of amorphous SiO₂, with no vacuum. The periodic stack has 12 Å of amorphous ZrO₂ and 12 Å of amorphous SiO₂, with two abrupt interfaces and no hydrogen. Both glasses were melted and quenched together, with walls to keep their cations from mixing, on the learned potential NEP89, and then annealed on the learned potential PET-MAD, while a restraint kept the layers from polarising along the normal. This one was chosen from 12 that r²SCAN relaxed, by their energies, gaps, built-in fields and odd coordinations. It was made with Hf, of which Zr then replaced all. r²SCAN aged it by keeping whichever of 483 local disturbances lowered it, and relaxed its atoms and its period at a fixed area. It is one model of many possible local structures.", "method": "Plane-wave PAW DFT in our DFT code, with waves that fade out about a cutoff of 510 eV and end at 561, the one k-point (¼, ¼, ¼) and 0.01 eV of Gaussian smearing. The meta-GGA r²SCAN and the screened hybrid HSE06 each relaxed all the atoms, at a fixed lattice. The learned potential PET-MAD, which knows no charge, relaxed 48 starts near this site and proposed 14 forms. Rough neutral single points, and then the relaxed states' orbitals, suggested which charges could be stable with the Fermi level between about -0.5 and 6.7 eV on HSE06's scale below. No charge past ±4 was tried, nor past ±2 in a cell that differs from the clean one only by an O atom or an added H. r²SCAN relaxed the likeliest forms, and some that were built by rule, with the charge +2, +1 or 0. In each charge that it held, it also relaxed any new form among the lowest two that another learned potential found from those forms and 32 or more distortions. That search had two rounds, whose starts and forms are counted together, repeats included. The second had more and other distortions, and handed up to twice as many forms to r²SCAN. HSE06 relaxed the lowest of them and further starts, with the charge +2, +1 or 0. Each charge's lowest state was then solved again, in every functional, with a free spin and a search for lower electronic states. A charge counts only if it stays at the defect. Its periodic images are removed by this study's own solution of Komsa and Pasquarello's model, with a Gaussian charge and a fitted dipole between layers of calculated permittivity, lined up at the far atoms. As a check, HSE06 relaxed each state again in a cell of twice the area, without that search. A layer's band edges are calculated apart, in the same functional on a k-mesh, and lined up by the potential at its inner atoms. They are the bulk material's, and lack a thin layer's confinement, though a monolayer's are those of the lone sheet. A crystal's have r²SCAN's shift from spin–orbit coupling, which nothing else has, and a glass's lie in the tails of its bands. No energy has vibrations or temperature.", "known_errors": "Against 10 measured levels of dangling bonds at Si and SiC under SiO₂, HSE06 was 0.58 eV off on average (28% of the gap). That failed our check, as it did no better between like cases than predicting no change. On Si its +1/0 levels were on average 0.31 eV too low (28%), and its 0/−1 levels 0.13 eV too high (12%). On SiC those of a C adatom over a second-layer C, which may not be the measured centre, were 2.01 eV too high (62%). Against 46 measured levels of main-group defects in bulk crystals, placed in the middle of such stacks' channels, HSE06 gave a value for 43, and was 0.13 eV off on average (7% of the gap). That missed our marks, but beat predicting no change between like cases. Against 24 measured levels of transition metals placed likewise, HSE06 was 0.18 eV off on average (13% of the gap). That passed our check. Against 9 measured levels in insulators, which are less surely assigned, HSE06 gave a value for 7, and was 0.54 eV off on average (8% of the insulator's calculated gap), mostly too low. That missed our marks, but beat predicting no change between like cases. Against 36 measured valence offsets at insulators, HSE06 was 0.73 eV off on average (36% of their size), mostly too low. That missed our marks, but beat predicting no change between like cases. HSE06's isotropic hyperfine couplings were a median of 22% from 9 measured ones. That missed our marks, but beat predicting no change between like cases. A 4×4 k-mesh moved r²SCAN's formation energies of seven defects by up to 0.03 eV (about 1%) in a stack on Si that is 12 Å wide, and a Si vacancy's by 0.18 eV (about 5%) in one of 11 Å. The search for forms had one round unless the method says two, and it can miss a lower one, above all in a glass. After one round, a harder search put some charge over 0.1 eV lower in r²SCAN in 18 of 70 random defects, by 0.55 eV on average (19% of those formation energies) and up to 1.3. After two, a third round did so in 8 of 50 others, by 0.47 eV on average (23% of those formation energies) and up to 1.0. A state with fewer than two unpaired electrons had our DFT code's light search for lower electronic states, and its standard one lowered none of 180 such states. In 139 defects, VASP's r²SCAN levels on the same structures differed by 0.02 eV on average (0.8% of the first layer's HSE06 gap).", "notes": ["In HSE06's charge +2 and +1 the atoms that have moved or rebonded reach nearly or right across the cell, so that form may need its own periodic images. ", "The defect may have further levels in its own layer's wider gap, since a charge whose orbital lies in the bands of amorphous ZrO₂ can't be kept on it here."], "conventions": "Edges, levels and orbitals count from each functional's own valence edge of amorphous ZrO₂, where that layer comes nearest to the defect. A formation energy has the Fermi level there, and exchanges atoms with O₂ molecules. Atoms keep their numbers in the clean stack. The near atoms' places count from the defect's centre, with z across the layers. Each is at its periodic image nearest that, so a bond may cross the cell's edge. An IAO charge is an atom's charge in our DFT code's intrinsic atomic orbitals. A distortion includes any shift of whole layers against each other, which so small a cell can exaggerate.", "the_site_in_the_clean_stack_in_HSE06": {"atoms": [{"atom": "O42", "bonds_angstrom": ["Si 1.617", "Si 1.631"], "bond_angles_degrees": [147.2], "iao_charge": -0.92}], "distances_between_its_neighbours_angstrom": [3.12]}, "band_edges_eV": {"HSE06": {"amorphous ZrO₂": {"valence": 0.0, "conduction": 5.06}, "amorphous SiO₂": {"valence": -0.48, "conduction": 6.99}}, "HISS": {"amorphous ZrO₂": {"valence": 0.0, "conduction": 5.85}, "amorphous SiO₂": {"valence": -0.61, "conduction": 7.94}}, "TASK": {"amorphous ZrO₂": {"valence": 0.0, "conduction": 4.67}, "amorphous SiO₂": {"valence": -0.48, "conduction": 8.01}}, "r²SCAN": {"amorphous ZrO₂": {"valence": 0.0, "conduction": 3.99}, "amorphous SiO₂": {"valence": -0.39, "conduction": 5.98}}}, "lowest held charges as the Fermi level rises through the gap of amorphous ZrO₂": {"HSE06": ["+2", "0"], "HISS": ["+2", "0"], "TASK": ["+2", "0"], "r²SCAN": ["+2", "0"]}, "charge_transition_levels": [{"charges": "+2/+1", "eV": {"HSE06": 3.58, "HISS": 4.1, "TASK": 2.77, "r²SCAN": 2.66}, "against amorphous ZrO₂": {"in the gap": ["HSE06", "HISS", "TASK", "r²SCAN"]}, "in_HSE06": {"both_charges_can_be_the_lowest": false, "mass_weighted_distortion_angstrom_root_u": 12.1, "note": "The two charges differ in their bonds, so the distortion and any relaxation energy include that rebonding, which may have a barrier.", "from the edges of amorphous ZrO₂, eV": {"over_valence": 3.58, "under_conduction": 1.49}, "from the edges of amorphous SiO₂, eV": {"over_valence": 4.06, "under_conduction": 3.41}, "at the fixed atoms of charge +1": {"vertical_level_eV": 0.77, "relaxation_energy_eV": 2.8}}}, {"charges": "+2/0", "eV": {"HSE06": 2.98, "HISS": 3.57, "TASK": 2.15, "r²SCAN": 2.16}, "against amorphous ZrO₂": {"in the gap": ["HSE06", "HISS", "TASK", "r²SCAN"]}, "in_HSE06": {"both_charges_can_be_the_lowest": true, "mass_weighted_distortion_angstrom_root_u": 25.6, "note": "The two charges differ in their bonds, so the distortion and any relaxation energy include that rebonding, which may have a barrier.", "from the edges of amorphous ZrO₂, eV": {"over_valence": 2.98, "under_conduction": 2.08}, "from the edges of amorphous SiO₂, eV": {"over_valence": 3.47, "under_conduction": 4.01}}}, {"charges": "+1/0", "eV": {"HSE06": 2.39, "HISS": 3.04, "TASK": 1.53, "r²SCAN": 1.65}, "against amorphous ZrO₂": {"in the gap": ["HSE06", "HISS", "TASK", "r²SCAN"]}, "in_HSE06": {"both_charges_can_be_the_lowest": false, "mass_weighted_distortion_angstrom_root_u": 21.5, "note": "The two charges differ in their bonds, so the distortion and any relaxation energy include that rebonding, which may have a barrier.", "from the edges of amorphous ZrO₂, eV": {"over_valence": 2.39, "under_conduction": 2.67}, "from the edges of amorphous SiO₂, eV": {"over_valence": 2.87, "under_conduction": 4.6}, "at the fixed atoms of charge 0": {"vertical_level_eV": 0.1, "relaxation_energy_eV": 2.29}}}], "U = E(q+1) + E(q−1) − 2E(q), in eV, by q": {"+1": {"HSE06": -1.19, "HISS": -1.06, "TASK": -1.24, "r²SCAN": -1.02}}, "charge_states": [{"charge": "+2", "formation_energy_eV": {"HSE06": -0.23, "HISS": -0.92, "r²SCAN": 1.55}, "in_HSE06": {"net_spin_moment_mu_B": 0, "atoms": [{"atom": "Si130", "bonds_angstrom": {"O201": 1.572, "O87": 1.587, "O60": 1.629, "O67": 1.807}, "bond_angles_degrees": [84.5, 108.8, 111.8, 115.4, 115.9, 117.8], "iao_charge": 1.84, "iao_charge_in_the_clean_stack": 1.83}, {"atom": "Si128", "bonds_angstrom": {"O59": 1.583, "O175": 1.604, "O176": 1.644, "O85": 1.696}, "bond_angles_degrees": [89.7, 107.9, 112.4, 112.4, 113.3, 120.3], "iao_charge": 1.8, "iao_charge_in_the_clean_stack": 1.82}, {"atom": "Zr5", "bonds_angstrom": {"O183": 2.05, "O218": 2.057, "O63": 2.141, "O213": 2.167, "O54": 2.201, "O212": 2.24, "O214": 2.367}, "iao_charge": 1.66, "iao_charge_in_the_clean_stack": 1.66}, {"atom": "O170", "bonds_angstrom": {"Si138": 1.58, "Zr21": 2.007}, "bond_angles_degrees": [144.0], "iao_charge": -0.87, "iao_charge_in_the_clean_stack": -0.88}, {"atom": "Zr16", "bonds_angstrom": {"O59": 1.975, "O112": 2.004, "O208": 2.021, "O214": 2.039, "O225": 2.331}, "iao_charge": 1.68, "iao_charge_in_the_clean_stack": 1.66}, {"atom": "O102", "bonds_angstrom": {"Zr21": 1.979, "Zr15": 2.044, "Zr22": 2.345}, "bond_angles_degrees": [103.9, 107.4, 132.0], "iao_charge": -0.76, "iao_charge_in_the_clean_stack": -0.82}, {"atom": "Zr21", "bonds_angstrom": {"O102": 1.979, "O115": 1.996, "O170": 2.007, "O187": 2.106, "O208": 2.408, "O216": 2.434, "O62": 2.485}, "iao_charge": 1.61, "iao_charge_in_the_clean_stack": 1.68}, {"atom": "O85", "bonds_angstrom": {"Si128": 1.696, "Si146": 1.709, "Zr31": 2.407}, "bond_angles_degrees": [87.7, 93.5, 130.9], "iao_charge": -0.92, "iao_charge_in_the_clean_stack": -0.89}], "distances_across_the_defect_angstrom": {"Si130–Si128": 5.46}, "new_bonds_angstrom": {"Zr15–O186": 2.47, "Zr16–O225": 2.33, "Zr21–O216": 2.43, "Zr22–O216": 2.79, "O67–Si130": 1.81, "O85–Si128": 1.7}, "broken_bonds_angstrom": {"Zr5–O170": 3.3, "Zr16–O102": 3.07, "Zr21–O85": 3.31, "Zr28–O212": 2.9}, "largest_move_of_a_host_atom_angstrom": {"within 5 Å": 1.27, "beyond": 0.66}, "included_correction_for_periodic_images_eV": 0.29, "near_atoms_angstrom": {"O60": [1.46, 1.93, 0.78], "O87": [-0.23, 2.32, -1.31], "O175": [0.98, -2.33, 0.93], "Si130": [1.27, 2.3, -0.79], "Si128": [-0.41, -2.24, 1.72], "O59": [-0.33, -1.0, 2.7], "O208": [-0.78, 1.88, 2.29], "O176": [-1.84, -2.31, 0.91], "O225": [2.31, -0.35, 2.2], "O201": [2.24, 1.57, -1.79], "Si147": [-1.2, 1.71, -2.52], "O166": [-0.47, 0.45, -3.25], "O158": [-2.52, 1.2, -1.79], "Zr16": [0.52, 0.69, 3.28], "Si149": [2.4, -1.84, 1.56], "O96": [-3.28, 1.17, 1.27], "Si138": [2.0, 3.39, 1.37], "O67": [2.02, 3.89, -0.33], "O62": [-2.17, 3.7, 1.23], "O85": [-0.81, -3.67, 2.53], "Si123": [2.82, 1.56, -3.32], "Si146": [-2.38, -3.53, 1.86], "O214": [2.19, 1.79, 3.69], "O170": [0.89, 4.23, 2.12], "O112": [-0.37, 0.37, 5.04], "O216": [-2.75, 2.7, 3.47], "O213": [3.39, 3.37, 2.11], "Zr21": [-0.77, 4.09, 3.24], "O102": [-0.64, 3.02, 4.9], "Zr31": [-1.63, -4.05, 4.76], "Zr22": [-2.13, 1.52, 5.92], "Zr5": [3.37, 3.76, 4.24], "O212": [4.99, 2.23, 4.02], "O115": [-2.29, 5.34, 3.58], "O54": [3.04, -5.13, 3.7], "O187": [0.03, -5.45, 4.53], "O63": [1.94, 4.44, 5.67], "O218": [3.59, 2.68, 5.97], "Zr15": [-0.12, 4.29, 6.41], "O183": [5.09, 4.77, 4.72]}}, "higher_forms_without_the_electronic_search": {"r²SCAN": [{"eV_higher": 0.47, "net_spin_moment_mu_B": 0, "new_bonds_angstrom": {"Zr15–O186": 2.54, "Zr16–O225": 2.36, "Zr21–O216": 2.47, "O85–Si128": 1.7}, "broken_bonds_angstrom": {"Zr5–O170": 2.88, "Zr16–O102": 2.96, "Zr21–O85": 3.32}}, {"eV_higher": 1.2, "net_spin_moment_mu_B": 0, "new_bonds_angstrom": {"Si130–O165": 1.86}}]}}, {"charge": "+1", "formation_energy_eV": {"HSE06": 3.34, "HISS": 3.18, "r²SCAN": 4.21}, "in_HSE06": {"net_spin_moment_mu_B": 1, "atoms": [{"atom": "Si130", "bonds_angstrom": {"O201": 1.616, "O87": 1.625, "O60": 1.627}, "bond_angles_degrees": [108.5, 108.9, 111.6], "iao_charge": 1.38, "iao_charge_in_the_clean_stack": 1.83}, {"atom": "Si128", "bonds_angstrom": {"O59": 1.585, "O175": 1.609, "O176": 1.649, "O85": 1.704}, "bond_angles_degrees": [89.2, 107.9, 111.1, 113.4, 115.2, 119.0], "iao_charge": 1.79, "iao_charge_in_the_clean_stack": 1.82}, {"atom": "Zr5", "bonds_angstrom": {"O218": 2.056, "O183": 2.072, "O213": 2.128, "O63": 2.138, "O54": 2.248, "O212": 2.28, "O214": 2.381}, "iao_charge": 1.66, "iao_charge_in_the_clean_stack": 1.66}, {"atom": "O170", "bonds_angstrom": {"Si138": 1.617, "Zr21": 1.975}, "bond_angles_degrees": [152.7], "iao_charge": -0.86, "iao_charge_in_the_clean_stack": -0.88}, {"atom": "Zr16", "bonds_angstrom": {"O59": 1.991, "O214": 1.997, "O112": 2.015, "O208": 2.029, "O225": 2.324}, "iao_charge": 1.67, "iao_charge_in_the_clean_stack": 1.66}, {"atom": "O102", "bonds_angstrom": {"Zr21": 1.977, "Zr15": 2.043, "Zr22": 2.334}, "bond_angles_degrees": [104.4, 106.9, 133.1], "iao_charge": -0.75, "iao_charge_in_the_clean_stack": -0.82}, {"atom": "Zr21", "bonds_angstrom": {"O170": 1.975, "O102": 1.977, "O115": 2.02, "O187": 2.127, "O208": 2.406, "O62": 2.442, "O216": 2.471}, "iao_charge": 1.61, "iao_charge_in_the_clean_stack": 1.68}, {"atom": "O85", "bonds_angstrom": {"Si128": 1.704, "Si146": 1.706, "Zr31": 2.445}, "bond_angles_degrees": [88.0, 91.8, 130.2], "iao_charge": -0.92, "iao_charge_in_the_clean_stack": -0.89}], "distances_across_the_defect_angstrom": {"Si130–Si128": 4.53}, "new_bonds_angstrom": {"Zr15–O186": 2.53, "Zr16–O225": 2.32, "Zr21–O216": 2.47, "Zr22–O216": 2.8, "O85–Si128": 1.7}, "broken_bonds_angstrom": {"Zr5–O170": 2.91, "Zr16–O102": 3.02, "Zr21–O85": 3.33}, "largest_move_of_a_host_atom_angstrom": {"within 5 Å": 1.26, "beyond": 0.53}, "hirshfeld_spins": {"Si130": 0.66}, "hyperfine_couplings_MHz": [{"atom": "Si130", "isotope": "Si-29", "isotropic": -1120.5, "principal_values": [-1233.3, -1064.3, -1064.0]}, {"atom": "O60", "isotope": "O-17", "isotropic": -103.8, "principal_values": [-120.7, -96.1, -94.7]}, {"atom": "O201", "isotope": "O-17", "isotropic": -89.2, "principal_values": [-105.1, -81.7, -80.8]}, {"atom": "O87", "isotope": "O-17", "isotropic": -58.4, "principal_values": [-83.8, -46.2, -45.2]}], "localised_orbitals": [{"eV": 1.96, "spin": "up", "filling": 1.0, "share_on_the_near_atoms": 0.95, "largest_shares": {"Si130": 0.61, "O87": 0.1}}, {"eV": 5.28, "spin": "down", "filling": 0.0, "share_on_the_near_atoms": 0.77, "largest_shares": {"Si130": 0.44}}], "included_correction_for_periodic_images_eV": 0.02, "near_atoms_angstrom": {"Si130": [1.0, 1.36, -0.7], "O87": [-0.28, 2.02, -1.46], "O175": [1.08, -2.27, 0.92], "Si128": [-0.3, -2.22, 1.76], "O60": [1.59, 2.35, 0.44], "O59": [-0.2, -1.04, 2.8], "O176": [-1.73, -2.26, 0.94], "O201": [2.15, 1.07, -1.8], "O208": [-0.71, 1.87, 2.27], "O225": [2.33, -0.21, 2.16], "Si147": [-1.33, 1.59, -2.64], "Si149": [2.48, -1.71, 1.55], "Zr16": [0.56, 0.72, 3.35], "O166": [-0.8, 0.26, -3.41], "O158": [-2.69, 1.26, -1.89], "O96": [-3.17, 1.15, 1.19], "Si138": [2.15, 3.59, 1.32], "O62": [-2.09, 3.71, 1.24], "Si123": [2.6, 1.41, -3.32], "O85": [-0.73, -3.68, 2.53], "Si146": [-2.29, -3.5, 1.86], "O214": [2.21, 1.71, 3.89], "O170": [1.07, 4.06, 2.43], "O112": [-0.4, 0.38, 5.09], "O216": [-2.74, 2.65, 3.43], "O213": [3.44, 3.14, 2.2], "Zr21": [-0.73, 4.07, 3.24], "O102": [-0.65, 3.01, 4.91], "Zr22": [-2.14, 1.51, 5.91], "Zr31": [-1.65, -4.07, 4.76], "Zr5": [3.34, 3.78, 4.23], "O115": [-2.28, 5.31, 3.59], "O212": [5.05, 2.29, 4.06], "O54": [3.04, -5.07, 3.64], "O187": [0.01, -5.44, 4.56], "O63": [1.92, 4.47, 5.68], "O218": [3.61, 2.75, 5.98], "Zr15": [-0.14, 4.29, 6.41], "O183": [5.08, 4.81, 4.67]}}, "higher_forms_without_the_electronic_search": {"r²SCAN": [{"eV_higher": 0.35, "net_spin_moment_mu_B": 1, "new_bonds_angstrom": {"Zr15–O186": 2.56, "Zr16–O225": 2.31, "Zr21–O216": 2.55, "Zr22–O216": 2.75, "O85–Si128": 1.71}, "broken_bonds_angstrom": {"Zr16–O102": 3.02, "Zr21–O85": 3.32}}, {"eV_higher": 0.8, "net_spin_moment_mu_B": 1}]}}, {"charge": "0", "formation_energy_eV": {"HSE06": 5.73, "HISS": 6.22, "r²SCAN": 5.86}, "in_HSE06": {"net_spin_moment_mu_B": 0, "atoms": [{"atom": "Si130", "bonds_angstrom": {"O87": 1.632, "O201": 1.636, "O60": 1.669, "Si128": 2.475}, "bond_angles_degrees": [103.1, 105.2, 105.2, 110.0, 113.0, 119.6], "iao_charge": 1.36, "iao_charge_in_the_clean_stack": 1.83}, {"atom": "Si128", "bonds_angstrom": {"O59": 1.616, "O175": 1.631, "O176": 1.669, "Si130": 2.475}, "bond_angles_degrees": [98.2, 99.7, 102.6, 110.0, 111.4, 134.1], "iao_charge": 1.4, "iao_charge_in_the_clean_stack": 1.82}], "distances_across_the_defect_angstrom": {"Si130–Si128": 2.47}, "new_bonds_angstrom": {"Si128–Si130": 2.47}, "largest_move_of_a_host_atom_angstrom": {"within 5 Å": 0.5, "beyond": 0.59}, "localised_orbitals": [{"eV": 0.48, "spin": "both", "filling": 1.0, "share_on_the_near_atoms": 0.92, "largest_shares": {"Si130": 0.24, "Si128": 0.21, "O59": 0.16, "O175": 0.11}}], "included_correction_for_periodic_images_eV": 0.0, "near_atoms_angstrom": {"Si130": [0.66, 0.93, -0.32], "Si128": [-0.06, -0.96, 1.1], "O87": [-0.44, 1.69, -1.27], "O201": [1.85, 0.54, -1.37], "O175": [1.24, -1.94, 0.92], "O59": [-0.03, -0.21, 2.52], "O60": [1.35, 2.03, 0.73], "O176": [-1.33, -2.04, 1.04], "Si147": [-1.36, 1.44, -2.59], "O96": [-2.88, 1.3, 0.88], "O208": [-0.85, 2.49, 2.2], "O225": [2.91, -0.12, 1.85], "O166": [-1.05, 0.01, -3.32], "Si149": [2.75, -1.64, 1.41], "O158": [-2.86, 1.42, -2.08], "Si123": [2.32, 1.06, -2.83], "Zr16": [0.38, 1.43, 3.58]}}, "change of HSE06's formation energy in a cell of twice the area, eV": 0.02, "higher_forms_without_the_electronic_search": {"r²SCAN": [{"eV_higher": 1.67, "net_spin_moment_mu_B": 0, "new_bonds_angstrom": {"Zr15–O186": 2.52, "Zr16–O60": 2.39, "Zr16–O225": 2.16, "Zr21–O216": 2.47, "O85–Si128": 1.71}, "broken_bonds_angstrom": {"Zr16–O102": 3.77, "Zr16–O112": 3.11, "Zr21–O85": 3.37}}, {"eV_higher": 2.82, "net_spin_moment_mu_B": 0, "new_bonds_angstrom": {"Zr15–O186": 2.6, "Zr16–O225": 2.27, "Zr21–O216": 2.65, "Zr22–O216": 2.71, "O85–Si128": 1.71}, "broken_bonds_angstrom": {"Zr16–O102": 3.12, "Zr21–O85": 3.31}}]}}], "to_add_to_HSE06's_formation_energies_eV": {"with O from amorphous SiO₂ that is in equilibrium with the element Si": -4.29}, "agreement_of_the_functionals": {"formation_energies_of_one_sign": "2 of 3"}, "run_times": ["r²SCAN relaxation in our DFT code, 18 runs (224 to 225 atoms): 62 to 716 s each on 16 vCPUs (AMD EPYC, AMD EPYC 9755, Intel Xeon).", "search of the defect's forms with the learned potential PET-MAD, 2 runs (224 atoms): 278 to 286 s each on 16 vCPUs (AMD EPYC).", "r²SCAN single point with a search for lower states in our DFT code, 5 runs (224 to 225 atoms): 164 to 553 s each on 16 vCPUs (AMD EPYC, Intel Xeon, Intel Xeon 6975P-C).", "r²SCAN rough single points on the proposed forms in our DFT code, 2 runs (224 atoms): 106 to 132 s each on 16 vCPUs (AMD EPYC, Intel Xeon).", "relaxations with a learned potential, and not DFT, 6 runs (224 atoms): 8 to 12 s each on one shared H100.", "HSE06 relaxation in our DFT code, 4 runs (224 to 225 atoms): 429 to 1,254 s each on 16 vCPUs (AMD EPYC, Intel Xeon).", "HSE06 single point with a search for lower states in our DFT code, 6 runs (224 to 225 atoms): 636 to 1,754 s each on 32 vCPUs (AMD EPYC, Intel Xeon).", "HISS single point with a search for lower states in our DFT code, 4 runs (224 to 225 atoms): 617 to 934 s each on 32 vCPUs (AMD EPYC, Intel Xeon).", "TASK single point with a search for lower states in our DFT code, 4 runs (224 to 225 atoms): 143 to 289 s each on 16 vCPUs (AMD EPYC, Intel Xeon).", "HSE06 relaxation in our DFT code (450 atoms): 30 s on one H200.", "HSE06 relaxation in our DFT code, 3 runs (449 atoms): 57 to 90 s each on one H100."]}